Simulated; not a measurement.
{"formula": "Hf3V8W", "space_group": "P3m1", "property": "orbital make-up of the electronic states", "method": {"name": "r²SCAN, with Löwdin's projections of the states", "program": "our DFT code", "known_error": "In our tests on 61 crystals, our DFT code and VASP agreed within 0.05 eV on a centre and 1 point on a share nine times in ten, but another choice of orbitals often changes a share by 10 to 60% of itself, and typically moves a centre by 0.1 eV, or by 0.3 for an early metal's d and 0.7 for a metal's p."}, "notes": ["Our DFT code projects the states on free atoms' orbitals, made orthogonal by Löwdin's method, and our own script averages over energy, so counts and shares are approximate.", "A shell's centre is the mean energy of the middle 80% of its filled states, over all its element's atoms, and its marks are the means around their 10% and 90% points. Its count includes its share of the bonds, so a formally empty shell has one too.", "Energies are from the Fermi level, and states are counted down to −17 eV. A shell may have gaps between its marks, so its centre is a mean and needn't be a level. Weight in a distant band can pull a mark far out, and the centre too.", "Densities of states are of both spins, and are converged to about 5%, except beside narrow peaks and in dips. Those at the Fermi level are averaged over about 0.1 eV, so beside a steep edge they take in its tail.", "The rest of the states lies in shells that aren't named, such as most elements' outer s, or in no orbital, as between the atoms. Most metals' empty p shells aren't projected on, so their neighbours' counts and shares take in part of that weight.", "These states are calculated without spin–orbit coupling, which would split Hf 5d and W 5d."], "values": {"filled_shells": {"Hf 5d": {"electrons_per_atom": 3.2, "centre_eV": -1.31, "lower_mark_eV": -3.2, "upper_mark_eV": -0.2}, "V 3d": {"electrons_per_atom": 4.0, "centre_eV": -1.13, "lower_mark_eV": -2.9, "upper_mark_eV": -0.2}, "W 5d": {"electrons_per_atom": 5.0, "centre_eV": -1.63, "lower_mark_eV": -3.2, "upper_mark_eV": -0.5}}, "states_at_the_fermi_level_per_eV_per_atom": 1.53, "mean_states_per_eV_per_atom_in_ranges_from_the_fermi_level": {"−1.5 to 0 eV": 1.87, "−0.3 to 0 eV": 1.86, "0 to 0.3 eV": 1.0, "0 to 1.5 eV": 0.74}, "shares_at_the_fermi_level_percent": {"V 3d": 59, "Hf 5d": 20, "W 5d": 4, "the rest": 17}, "states_at_the_fermi_level_per_eV_per_atom_of_its_element": {"Hf 5d": 1.22, "V 3d": 1.35, "W 5d": 0.72}}, "structure": {"cell": {"a": 5.114, "c": 8.226}, "sites": [["Hf", "1a", 0, 0, 0], ["Hf", "1a", 0, 0, 0.3789], ["Hf", "1b", "1/3", "2/3", 0.5111], ["V", "1c", "2/3", "1/3", 0.4423], ["V", "1c", "2/3", "1/3", 0.9398], ["V", "3d", 0.4962, 0.5038, 0.183], ["V", "3d", 0.8359, 0.1641, 0.6975], ["W", "1b", "1/3", "2/3", 0.8808]], "relaxed_in": "r²SCAN", "starting_structure": "a calculated one from the Alexandria database"}, "ground_state": {"method": "r²SCAN", "program": "our DFT code", "energy_above_hull_meV_per_atom": 33, "magnetic_order": "none"}, "notes_on_the_results": {"notes": ["Within 1.5 eV of the Fermi level the density of states, per eV and atom and averaged over about 0.1 eV, is highest (2.57) at −0.45 eV. It stays above half of that from −1.13 to +0.08 eV. Within 1.5 eV of the Fermi level it is lowest (0.46) at +0.55 eV."]}, "run_times": {"this_property": ["Our DFT code, r²SCAN single point with density of states (12 atoms, 320 k-points, 1,800-point k-mesh for the density of states): 1.7 min on 16 vCPUs (Intel Xeon)."]}}